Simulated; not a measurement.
{"formula": "CuS", "space_group": "Cmcm", "property": "Seebeck coefficient against doping and temperature", "of": {"carriers": "holes"}, "method": {"name": "Boltzmann equation at a constant relaxation time, on HSE06's bands with spin–orbit coupling, as our own script fitted them to its levels and r²SCAN's", "program": "The DFT code and BoltzTraP2 26.3.1", "known_error": "In our tests on five undoped semimetals at 300 K, it had the wrong sign in two, and missed the measured coefficients by 8 to 79 μV/K, while it gave another, Fe₂VAl, a false gap of about 1 eV. In later tests with the DFT code on ScAs and WSi₂, whose bands overlap by over 1 eV, it had the right signs, and missed their small coefficients by up to 7 μV/K. Our only test on a doped crystal whose bands overlap by over 0.1 eV in r²SCAN was Cu₃SbSe₄, which is really a semiconductor, and there it missed measured coefficients by up to 370 μV/K. Our checks add no k-points between the lines that a note describes, so a value can occasionally be off by several times what they show, above all where many bands cross near an edge, as in a supercell."}, "notes": ["Each mass is that of one parabolic band with as many holes and the same conductivity or Seebeck coefficient. Those are of the holes alone, and count the undoped crystal's own among them. The Seebeck mass is null where no such band was found.", "The values without an axis are for grains of all orientations side by side.", "While one sign of carrier conducts, the coefficient depends on how the relaxation time changes with energy, and not on its length. The second set of values has scattering in proportion to the density of states, which in doped crystals missed measurements by more, nearly always falling short, and sometimes had the wrong sign. Among undoped semimetals it had the measured sign in CoSi, NbP, NbAs, TaAs and ScAs, but on r²SCAN's bands not in Fe₂VAl.", "Doping only moves the Fermi level in the static crystal's bands, which is crude at 10²¹ per cm³. Phonon drag and polarons are left out, and whether the crystal can be so doped or so heated isn't calculated.", "The remaining notes are on the crystal's structure and ground state.", "A real form can lie above another if it is made at high pressure or temperature. DFT can also misrank two forms, as r²SCAN puts rutile above anatase, and hcp Co above bcc."], "caution": "Some of these results are doubtful; see the notes after them.", "structure": {"cell": {"a": 3.76, "b": 6.549, "c": 16.327}, "sites": [["Cu", "4c", 0, 0.1372, 0.25], ["Cu", "8f", 0, 0.1627, 0.6072], ["S", "4c", 0, 0.8055, 0.25], ["S", "8f", 0, 0.4967, 0.5644]], "relaxed_in": "r²SCAN", "starting_structure": "a measured one from the Crystallography Open Database"}, "values": {"net_doping_per_cm3": [1e+18, 1e+19, 1e+20, 1e+21], "seebeck_coefficient_microvolt_per_K": {"300 K": [5, 5, 5, 3], "600 K": [10, 10, 10, 8], "900 K": [16, 16, 16, 13]}, "seebeck_coefficient_with_scattering_by_density_of_states_microvolt_per_K": {"300 K": [-1, -1, -1, -4], "600 K": [-2, -2, -2, -7], "900 K": [-1, -2, -2, -7]}, "seebeck_coefficient_by_axis_microvolt_per_K": {"a": {"300 K": [5, 5, 5, 3], "600 K": [10, 10, 10, 8], "900 K": [16, 16, 16, 13]}, "b": {"300 K": [5, 5, 5, 3], "600 K": [10, 10, 10, 8], "900 K": [16, 16, 16, 13]}, "c": {"300 K": [4, 4, 3, 2], "600 K": [7, 7, 7, 7], "900 K": [13, 13, 13, 15]}}, "conductivity_over_relaxation_time_1e18_per_ohm_m_s": {"300 K": [280, 280, 280, 290], "600 K": [270, 280, 280, 290], "900 K": [270, 270, 270, 280]}, "conductivity_over_relaxation_time_by_axis_1e18_per_ohm_m_s": {"a": {"300 K": [400, 400, 400, 420], "600 K": [400, 400, 400, 410], "900 K": [390, 390, 390, 410]}, "b": {"300 K": [400, 400, 400, 410], "600 K": [390, 390, 390, 410], "900 K": [390, 390, 390, 400]}, "c": {"300 K": [36, 36, 36, 37], "600 K": [36, 36, 36, 37], "900 K": [36, 36, 36, 37]}}, "undoped_seebeck_coefficient_microvolt_per_K": {"300 K": 5, "600 K": 10, "900 K": 16}, "undoped_seebeck_coefficient_with_scattering_by_density_of_states_microvolt_per_K": {"300 K": -1, "600 K": -2, "900 K": -1}, "undoped_seebeck_coefficient_by_axis_microvolt_per_K": {"a": {"300 K": 5, "600 K": 10, "900 K": 16}, "b": {"300 K": 5, "600 K": 10, "900 K": 16}, "c": {"300 K": 4, "600 K": 7, "900 K": 13}}, "undoped_conductivity_over_relaxation_time_1e18_per_ohm_m_s": {"300 K": 280, "600 K": 270, "900 K": 270}, "undoped_conductivity_over_relaxation_time_by_axis_1e18_per_ohm_m_s": {"a": {"300 K": 400, "600 K": 400, "900 K": 390}, "b": {"300 K": 400, "600 K": 390, "900 K": 390}, "c": {"300 K": 36, "600 K": 36, "900 K": 36}}, "undoped_carriers_of_each_sign_per_cm3": {"300 K": 6.9e+21, "600 K": 6.9e+21, "900 K": 6.9e+21}, "fermi_level_below_the_valence_band_top_eV": {"300 K": [1.17, 1.17, 1.18, 1.24], "600 K": [1.17, 1.17, 1.17, 1.23], "900 K": [1.16, 1.16, 1.17, 1.23]}, "conductivity_mass_in_electron_masses": {"300 K": [0.85, 0.85, 0.86, 0.91], "600 K": [0.87, 0.87, 0.87, 0.92], "900 K": [0.88, 0.88, 0.89, 0.93]}, "seebeck_mass_in_electron_masses": {"300 K": [0.6, 0.6, 0.58, null], "600 K": [0.62, 0.62, 0.6, 0.47], "900 K": [0.66, 0.66, 0.65, 0.56]}, "highest_power_factor_over_relaxation_time_1e10_W_per_m_K2_s": {"300 K": 0.69, "600 K": 2.9, "900 K": 7.1}, "doping_at_that_power_factor_per_cm3": {"300 K": 1e+17, "600 K": 1e+17, "900 K": 1e+17}, "seebeck_coefficient_at_that_power_factor_microvolt_per_K": {"300 K": 5, "600 K": 10, "900 K": 16}, "overlap_of_these_bands_eV": 2.17}, "ground_state": {"method": "r²SCAN", "program": "dft", "energy_above_hull_meV_per_atom": 8, "magnetic_order": "none"}, "notes_on_the_results": {"notes": ["The bands are r²SCAN's, corrected by a fit to HSE06's own levels at 51 k-points. Near the edges the fit misses a point that is left out of it by about 16 meV, on average.", "The bands have an overlap of 2.17 eV. A narrow gap or an overlap can change much with the method, and these results with it. HSE06 was made self-consistent on a thin k-mesh, which can widen a narrow gap by about 0.05 eV.", "The sums count the calculated bands' states within 1.2 eV of the band edges, with BoltzTraP2's limit on the Fermi function's argument (fd._FD_XMAX) set to 60. For the second set, our script finds the mean squared velocity at each energy in bins of 0.005 meV, on up to eight randomly shifted k-meshes.", "BoltzTraP2 interpolated the bands from 3,335 k-points that symmetry leaves distinct, and misses further points in and around the overlap by about 4 meV. The crystal's lattice planes lie up to 16.3 Å apart, so each k-point near a band edge was put on a line of 16 across the zone, at right angles to those planes. As a check, the sums were repeated with lines of half as many, and with a Fourier series that is smoother from one line to the next, and on a coarser mesh of the interpolated bands, each time with other random shifts. That changes the given tables of Seebeck coefficients and conductivities by 4% or less, with a coefficient's size taken as at least 86 μV/K and at most 500.", "If the real crystal has a gap, even HSE06 may leave it too narrow or closed, since the structure was relaxed without one, which can move the bonds that set it.", "The undoped crystal's own electrons and holes change the coefficient by 10 μV/K or more up to 10²¹ per cm³ at 300 K, up to 10²¹ at 600 K and up to 10²¹ at 900 K, and the second set's often at heavier doping and lower temperature too. Those values hang on the overlap, and on giving electrons and holes the same relaxation time.", "The undoped values hang on the overlap, and the coefficient above all on the assumption that electrons and holes have the same relaxation time. At 300, 600 and 900 K the two sets disagree even in its sign, so the bands alone don't settle it.", "The highest power factor is sought among the dopings of 10¹⁷ to 10²¹ per cm³ that give the coefficient the carriers' own sign, and leave the Fermi level within 0.5 eV of the overlap. At 300, 600 and 900 K it is still rising at one of those limits. At 300, 600 and 900 K its coefficient is under 100 μV/K in size, so the carriers' own conduction of heat would leave a poor thermoelectric.", "The remaining notes are on the crystal's structure and ground state.", "The crystal lies 8 meV per atom above another structure of this formula, one from our own calculations in space group R-3m."]}, "run_times": {"this_property": ["r²SCAN+SOC single point with band energies, 39 runs (12 atoms, 363 k-points): from 29 s (bands at 9 k-points) to 4.5 min (bands at 102 k-points) on 16 vCPUs, summing to 48 min.", "Gaussian-process model of a hybrid's correction to the bands, 4 runs: 1 to 2 s each on 4 vCPUs (AMD EPYC), summing to 7 s.", "HSE06+SOC single point with band energies, 4 runs (12 atoms, 25 k-points, light settings): from 7.9 min (bands at 9 k-points) to 12 min (bands at 12 k-points) on 16 vCPUs (AMD EPYC), summing to 37 min.", "BoltzTraP2, band interpolation and Boltzmann transport, 2 runs (12 atoms, 18 bands, 3,335 irreducible k-points): 2.9 to 3.2 min each on 16 vCPUs (AMD EPYC).", "BoltzTraP2, band interpolation and Boltzmann transport, 2 runs (12 atoms, 18 bands): 2.5 min (2,401 irreducible k-points) and 3.8 min (3,335 irreducible k-points) on 4 vCPUs (AMD EPYC).", "Together these used 25 vCPU-hours."]}}